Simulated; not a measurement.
{"formula": "Zr3Pd4P3", "space_group": "Pnma", "property": "orbital make-up of the electronic states", "method": {"name": "r²SCAN, with Löwdin's projections of the states", "program": "our DFT code", "known_error": "In our tests on 61 crystals, our DFT code and VASP agreed within 0.05 eV on a centre and 1 point on a share nine times in ten, but another choice of orbitals often changes a share by 10 to 60% of itself, and typically moves a centre by 0.1 eV, or by 0.3 for an early metal's d and 0.7 for a metal's p."}, "notes": ["Our DFT code projects the states on free atoms' orbitals, made orthogonal by Löwdin's method, and our own script averages over energy, so counts and shares are approximate.", "A shell's centre is the mean energy of the middle 80% of its filled states, over all its element's atoms, and its marks are the means around their 10% and 90% points. Its count includes its share of the bonds, so a formally empty shell has one too.", "Energies are from the Fermi level, and states are counted down to −12 eV, or −17 for Zr 4d and P 3p. A shell may have gaps between its marks, so its centre is a mean and needn't be a level. Weight in a distant band can pull a mark far out, and the centre too.", "Densities of states are of both spins, and are converged to about 5%, except beside narrow peaks and in dips. Those at the Fermi level are averaged over about 0.1 eV, so beside a steep edge they take in its tail.", "The rest of the states lies in shells that aren't named, such as most elements' outer s, or in no orbital, as between the atoms. Most metals' empty p shells aren't projected on, so their neighbours' counts and shares take in part of that weight."], "values": {"filled_shells": {"Zr 4d": {"electrons_per_atom": 3.1, "centre_eV": -3.03, "lower_mark_eV": -7.6, "upper_mark_eV": -0.5}, "Pd 4d": {"electrons_per_atom": 9.1, "centre_eV": -3.87, "lower_mark_eV": -5.9, "upper_mark_eV": -1.8}, "P 3p": {"electrons_per_atom": 3.7, "centre_eV": -4.82, "lower_mark_eV": -6.8, "upper_mark_eV": -1.4}}, "states_at_the_fermi_level_per_eV_per_atom": 0.47, "mean_states_per_eV_per_atom_in_ranges_from_the_fermi_level": {"−1.5 to 0 eV": 0.47, "−0.3 to 0 eV": 0.38, "0 to 0.3 eV": 0.32, "0 to 1.5 eV": 0.46}, "shares_at_the_fermi_level_percent": {"Zr 4d": 59, "Pd 4d": 24, "P 3p": 9, "the rest": 8}, "states_at_the_fermi_level_per_eV_per_atom_of_its_element": {"Zr 4d": 0.92, "Pd 4d": 0.28, "P 3p": 0.14}}, "structure": {"cell": {"a": 16.462, "b": 3.832, "c": 10.026}, "sites": [["Zr", "4c", 0.0485, 0.25, 0.1168], ["Zr", "4c", 0.2394, 0.25, 0.9754], ["Zr", "4c", 0.439, 0.25, 0.0891], ["Pd", "4c", 0.0813, 0.25, 0.8168], ["Pd", "4c", 0.1284, 0.25, 0.382], ["Pd", "4c", 0.2935, 0.25, 0.2643], ["Pd", "4c", 0.3239, 0.25, 0.6885], ["P", "4c", 0.1775, 0.25, 0.61], ["P", "4c", 0.3858, 0.25, 0.4624], ["P", "4c", 0.4548, 0.25, 0.8194]], "relaxed_in": "r²SCAN", "starting_structure": "a measured one from the Crystallography Open Database"}, "ground_state": {"method": "r²SCAN", "program": "our DFT code", "energy_above_hull_meV_per_atom": 0, "magnetic_order": "none"}, "notes_on_the_results": {"notes": ["Within 1.5 eV of the Fermi level the density of states, per eV and atom and averaged over about 0.1 eV, is highest (0.79) at the upper end of that range. Within 1.5 eV of the Fermi level it is lowest (0.19) at +0.30 eV."]}, "run_times": {"this_property": ["Our DFT code, r²SCAN single point with density of states (40 atoms, 108 k-points, 476-point k-mesh for the density of states): 4.0 min on 16 vCPUs (AMD EPYC)."]}}